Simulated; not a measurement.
{"formula": "ZnFeO(PO4)", "space_group": "Cc", "property": "band gap", "method": {"name": "HSE06, without phonons or spin–orbit coupling", "program": "dft", "known_error": "In our tests on 44 magnetic insulators of 3d metals, HSE06 missed the measured gap, mostly an edge of absorption, by 0.7 eV on average, and was usually too wide."}, "notes": ["Whether the gap is direct is judged in the zone of the magnetic cell, which is twice as large as the crystal's primitive cell and folds its bands.", "Excitations within a partly filled d shell can absorb light far below this gap.", "The remaining notes are on the crystal's structure and ground state.", "r²SCAN+U can choose the wrong magnetic order, or give one to a crystal that really has none."], "structure": {"cell": {"a": 7.364, "b": 8.032, "c": 7.07, "beta": 117.69}, "sites": [["Zn", "4a", 0, 0.188, 0], ["Fe", "4a", 0.002, 0.495, 0.2713], ["P", "4a", 0.0026, 0.1402, 0.5211], ["O", "4a", 0.0026, 0.4178, 0.0199], ["O", "4a", 0.0228, 0.2494, 0.355], ["O", "4a", 0.1828, 0.0135, 0.6231], ["O", "4a", 0.3208, 0.4847, 0.9152], ["O", "4a", 0.4831, 0.2532, 0.1912]], "relaxed_in": "r²SCAN+U (U = 2.5 eV on Fe)", "starting_structure": "a calculated one from the Alexandria database"}, "values": {"band_gap_eV": 3.6, "gap_type": "indirect, but nearly direct", "least_direct_gap_eV": 3.62, "sizes_of_the_largest_moments_within_atomic_spheres_μB": {"Fe": 3.96}}, "ground_state": {"method": "r²SCAN+U", "program": "dft", "energy_above_hull_meV_per_atom": 38, "band_gap_eV": 2.51, "magnetic_order": "antiferromagnetic"}, "run_times": {"this_property": ["HSE06 single point with band energies (32 atoms, 3×3×3 k-mesh, bands at 7 k-points, spin-polarised): 2.5 min on 16 vCPUs (AMD EPYC)."]}}